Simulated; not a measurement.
{"formula": "Sn5PSe4", "space_group": "I4/mmm", "property": "orbital make-up of the electronic states", "method": {"name": "r²SCAN+rVV10, with Löwdin's projections of the states", "program": "our DFT code", "known_error": "In our tests on 61 crystals, our DFT code and VASP agreed within 0.05 eV on a centre and 1 point on a share nine times in ten, but another choice of orbitals often changes a share by 10 to 60% of itself, and typically moves a centre by 0.1 eV, or by 0.3 for an early metal's d and 0.7 for a metal's p."}, "notes": ["Our DFT code projects the states on free atoms' orbitals, made orthogonal by Löwdin's method, and our own script averages over energy, so counts and shares are approximate.", "A shell's centre is the mean energy of the middle 80% of its filled states, over all its element's atoms, and its marks are the means around their 10% and 90% points. Its count includes its share of the bonds, so a formally empty shell has one too.", "Energies are from the Fermi level, and states are counted down to −17 eV. A shell may have gaps between its marks, so its centre is a mean and needn't be a level. Weight in a distant band can pull a mark far out, and the centre too.", "Densities of states are of both spins, and are converged to about 5%, except beside narrow peaks and in dips. Those at the Fermi level are averaged over about 0.1 eV, so beside a steep edge they take in its tail.", "The rest of the states lies in shells that aren't named, such as most elements' outer s, or in no orbital, as between the atoms.", "These states are calculated without spin–orbit coupling, which would split Se 4p and Sn 5p."], "values": {"filled_shells": {"Sn 5s": {"electrons_per_atom": 1.8, "centre_eV": -6.13, "lower_mark_eV": -9.5, "upper_mark_eV": -0.9}, "Sn 5p": {"electrons_per_atom": 1.8, "centre_eV": null, "lower_mark_eV": null, "upper_mark_eV": -1.1}, "P 3p": {"electrons_per_atom": 3.7, "centre_eV": -3.01, "lower_mark_eV": -7.2, "upper_mark_eV": -0.7}, "Se 4p": {"electrons_per_atom": 4.5, "centre_eV": -3.49, "lower_mark_eV": -6.9, "upper_mark_eV": -1.2}}, "states_at_the_fermi_level_per_eV_per_atom": 0.27, "mean_states_per_eV_per_atom_in_ranges_from_the_fermi_level": {"−1.5 to 0 eV": 0.41, "−0.3 to 0 eV": 0.31, "0 to 0.3 eV": 0.23, "0 to 1.5 eV": 0.19}, "shares_at_the_fermi_level_percent": {"Sn 5p": 26, "Se 4p": 25, "Sn 5s": 23, "P 3p": 19, "the rest": 7}, "states_at_the_fermi_level_per_eV_per_atom_of_its_element": {"Sn 5s": 0.13, "Sn 5p": 0.14, "P 3p": 0.52, "Se 4p": 0.17}}, "structure": {"cell": {"a": 4.153, "c": 29.733}, "sites": [["Sn", "2a", 0, 0, 0], ["Sn", "4e", 0, 0, 0.2012], ["Sn", "4e", 0, 0, 0.4076], ["P", "2b", 0, 0, 0.5], ["Se", "4e", 0, 0, 0.0985], ["Se", "4e", 0, 0, 0.2994]], "relaxed_in": "r²SCAN+rVV10", "starting_structure": "a calculated one from the Alexandria database"}, "ground_state": {"method": "r²SCAN+rVV10", "program": "our DFT code", "energy_above_hull_meV_per_atom": 68, "magnetic_order": "none"}, "notes_on_the_results": {"notes": ["Part of Sn 5p lies far down, among the s bands, which pull its lower mark down to −12.7 eV, and can pull its centre too, which comes out at −4.42 eV, so neither is given as a value.", "Within 1.5 eV of the Fermi level the density of states, per eV and atom and averaged over about 0.1 eV, is highest (0.55) at the upper end of that range. Within 1.5 eV of the Fermi level it is lowest (0.037) at +0.65 eV."]}, "run_times": {"this_property": ["Our DFT code, r²SCAN+rVV10 single point with density of states (10 atoms, 9×9×9 k-mesh, 16×16×16 k-mesh for the density of states): 42 s on 16 vCPUs (AMD EPYC)."]}}